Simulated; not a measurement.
{"formula": "Ba4GaON3", "space_group": "Pbca", "property": "electric field gradients and quadrupole couplings", "method": {"name": "r²SCAN", "program": "dft", "known_error": "In our tests on 74 crystals, 83 quadrupole couplings of various elements lay typically 10% from the measured ones, and within 25% four times in five, though small ones can be far off."}, "notes": ["The gradients are for atoms at rest. Vzz is the tensor's principal value of largest size. A coupling is the size of eQVzz/h, for the isotope's tabulated quadrupole moment Q (Stone, IAEA, INDC(NDS)-0833, 2021). A site's number counts its element's sites in the structure's order.", "The remaining notes are on the crystal's structure and ground state.", "The gap in r²SCAN is typically 20 to 30% too narrow, by our tests."], "caution": "Some of these results are doubtful; see the notes after them.", "structure": {"cell": {"a": 7.876, "b": 24.719, "c": 7.865}, "sites": [["Ba", "8c", 0.0172, 0.0609, 0.1464], ["Ba", "8c", 0.0515, 0.7347, 0.7364], ["Ba", "8c", 0.1408, 0.5625, 0.8359], ["Ba", "8c", 0.1906, 0.149, 0.4661], ["Ga", "8c", 0.2025, 0.1712, 0.0154], ["O", "8c", 0.2613, 0.0266, 0.5219], ["N", "8c", 0.0714, 0.1275, 0.8609], ["N", "8c", 0.1415, 0.6316, 0.1508], ["N", "8c", 0.1874, 0.2471, 0.0094]], "relaxed_in": "r²SCAN", "starting_structure": "a measured one from the Crystallography Open Database"}, "values": {"sites": {"Ba1": {"Vzz_1e21_V_per_m2": 13.4, "asymmetry": 0.36, "isotope": "137Ba", "quadrupole_coupling_size_MHz": 76.6, "highest_NQR_line_MHz": 39.1}, "Ba2": {"Vzz_1e21_V_per_m2": 21.8, "asymmetry": 0.11, "isotope": "137Ba", "quadrupole_coupling_size_MHz": 125, "highest_NQR_line_MHz": 62.4}, "Ba3": {"Vzz_1e21_V_per_m2": -11.0, "asymmetry": 0.92, "isotope": "137Ba", "quadrupole_coupling_size_MHz": 62.8, "highest_NQR_line_MHz": 35.6}, "Ba4": {"Vzz_1e21_V_per_m2": -4.11, "asymmetry": 0.52, "isotope": "137Ba", "quadrupole_coupling_size_MHz": 23.4, "highest_NQR_line_MHz": 12.2}, "Ga": {"Vzz_1e21_V_per_m2": 20.6, "asymmetry": 0.19, "Vzz_axis": "at 88° to its shortest bond (to N)", "isotope": "69Ga", "quadrupole_coupling_size_MHz": 85.2, "highest_NQR_line_MHz": 42.9}, "O": {"Vzz_1e21_V_per_m2": 1.51, "asymmetry": 0.65, "isotope": "17O", "quadrupole_coupling_size_MHz": 0.933, "highest_NQR_line_MHz": 0.261}, "N1": {"Vzz_1e21_V_per_m2": -3.13, "asymmetry": 0.32, "isotope": "14N", "quadrupole_coupling_size_MHz": 1.55, "highest_NQR_line_MHz": 1.28}, "N2": {"Vzz_1e21_V_per_m2": 1.79, "asymmetry": 0.58, "isotope": "14N", "quadrupole_coupling_size_MHz": 0.884, "highest_NQR_line_MHz": 0.79}, "N3": {"Vzz_1e21_V_per_m2": 3.65, "asymmetry": 0.97, "isotope": "14N", "quadrupole_coupling_size_MHz": 1.8, "highest_NQR_line_MHz": 1.79}}}, "ground_state": {"method": "r²SCAN", "program": "dft", "energy_above_hull_meV_per_atom": 50, "magnetic_order": "none"}, "notes_on_the_results": {"notes": ["By Löwdin's projections, Ga's p orbital along the axis of Vzz holds 0.52 electrons, and the two across it 0.58 each on average. These counts move charge from anions to cations, so they compare only between sites with like neighbours, and to about 0.03 electron. In our tests an imbalance of under 0.2 electron followed the gradient poorly.", "Where the asymmetry is near 1, Vzz's sign and axis say little."]}, "run_times": {"this_property": ["r²SCAN single point with electric field gradients (72 atoms, 32 k-points): 64 s on 16 vCPUs (AMD EPYC).", "r²SCAN single point (72 atoms, 32 k-points): 1.7 min on 16 vCPUs (AMD EPYC).", "Together these used 45 vCPU-minutes."]}}